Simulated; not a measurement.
{"formula": "KBa2CoO4", "space_group": "I4/mmm", "property": "refractive index and optical absorption", "method": {"name": "r²SCAN+U by independent particles, moved to HSE06's gap, without excitons, local fields, phonons or spin–orbit coupling", "program": "dft", "known_error": "We have no test on magnets, and in our tests on 54 other crystals with direct gaps over 1.2 eV, it missed the refractive index measured below the gap by 3% on average."}, "notes": ["In a magnet one shift for all transitions is crude, and those within an ion's own shell, which colour many such crystals, are missing.", "The onsets share the error of HSE06's gap. In our tests on 44 magnetic insulators of 3d metals, HSE06 missed the measured gap, mostly an edge of absorption, by 0.7 eV on average, and was usually too wide.", "The remaining notes are on the crystal's structure and ground state.", "In our tests on oxides, the gap in r²SCAN with a U missed measured ones by 0.5 eV on average, and was about as often too wide as too narrow.", "r²SCAN+U can choose the wrong magnetic order, or give one to a crystal that really has none."], "caution": "Some of these results are doubtful; see the notes after them.", "structure": {"cell": {"a": 6.191, "c": 7.089}, "sites": [["K", "2a", 0, 0, 0], ["Ba", "4d", 0, 0.5, 0.25], ["Co", "2b", 0, 0, 0.5], ["O", "8h", 0.2891, 0.2891, 0]], "relaxed_in": "r²SCAN+U (U = 2.3 eV on Co)", "starting_structure": "a calculated one from the Alexandria database"}, "values": {"refractive_index_at_long_wavelengths": 1.95, "electronic_permittivity": 3.78, "refractive_index_at_589_nm": 2.0, "refractive_index_at_589_nm_by_polarisation": {"across c": 2.05, "along c": 1.89}, "birefringence_at_long_wavelengths": 0.135, "birefringence_at_589_nm": 0.162, "abbe_number": 26, "onset_of_direct_absorption_at_1_per_μm_eV": 4.12, "onset_above_band_gap_eV": 0.65, "onset_of_direct_absorption_at_10_per_μm_eV": 4.54, "direct_absorption_at_589_nm_per_μm": 0, "efficiency_of_an_ideal_solar_cell_0.5_μm_thick_by_direct_absorption_percent": 0.4}, "ground_state": {"method": "r²SCAN+U", "program": "dft", "energy_above_hull_meV_per_atom": 29, "magnetic_order": "antiferromagnetic", "kind_of_order_is_decided_in_this_method": false}, "notes_on_the_results": {"notes": ["Every transition is moved up by 1.38 eV, which makes the least direct gap 3.57 eV, as in HSE06. The band gap in HSE06 is 3.47 eV, and without phonons nothing is absorbed between the two.", "The transition across r²SCAN+U's least direct gap is forbidden or nearly so: its Kane energy 2|p|²/m is under 0.01 eV. The first transition at that point whose mean Kane energy is 1 eV or more lies 2.40 eV higher.", "Direct absorption that is under 1 per μm, but can still matter in a thick piece, begins at the least direct gap of 3.57 eV.", "Some polarisation reaches 1 per μm at 3.64 eV, but from 3.83 to 4.10 eV none does, and only at 4.15 eV do they all. By axis, it is first reached at 4.11 eV across c and 3.68 eV along c. In between, the strongest absorption falls back to 0.11 per μm, at 3.94 eV.", "Up to 11 eV, the mean ε₂, smoothed by 0.1 eV, has 5 peaks, of which the lowest in energy and the most prominent are 3.7 at 4.9 eV, 5.0 at 6.2 eV, 4.8 at 7.9 eV and 4.9 at 9.4 eV.", "The order of its spins splits polarisations that the given structure makes alike, so the spread of the onsets is unsure, and the birefringence may owe something to that order.", "A weaker band lies below the main absorption, and the onset at 1 per μm may be either's.", "The remaining notes are on the crystal's structure and ground state.", "The crystal's relaxation moved far from the starting structure.", "The crystal's relaxation began in space group I-42m with 8 atoms in the primitive cell, and ended within 0.03 Å of the higher symmetry of space group I4/mmm.", "The magnetic order is undecided, since the lowest states are too close to rank with confidence.", "The gap depends on the order: in r²SCAN+U and on the same k-points, another state, with a net moment of 2.0 μB per formula unit, has a gap that is 0.30 eV narrower."]}, "run_times": {"this_property": ["HSE06 single point with band energies (16 atoms, 30 k-points, bands at 4 k-points, spin-polarised): 68 s on 16 vCPUs (Intel Xeon).", "r²SCAN+U single point with independent-particle optics (16 atoms, 180 k-points, 155 bands, k·p interpolation between the k-points, spin-polarised): 1.9 min on 16 vCPUs (AMD EPYC).", "r²SCAN+U single point with independent-particle optics (16 atoms, 180 k-points, 1 k-point for the optics, 55 empty bands, spin-polarised): 30 s on 16 vCPUs (AMD EPYC).", "Together these used 56 vCPU-minutes."]}}